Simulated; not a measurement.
{"formula": "Ti3O5", "space_group": "C2/c", "property": "Raman spectrum", "method": {"name": "harmonic modes at Γ, from force constants by displacements in r²SCAN+U", "program": "The DFT code, with our own scripts for the modes and their symmetries", "known_error": "In our tests on 11 magnets with a gap, ten of them with a U, half of 62 measured Raman lines were met within 1.2%, and nine in ten within 3.8%; none of those crystals had an imaginary mode at Γ."}, "notes": ["Only a few kinds of bond are examined in naming a mode's motion, so it may also stretch others.", "Scattering by magnons is left out.", "The k-points can move a metal's low modes far: in our tests a denser mesh raised one by half in one metal, and made a large imaginary one real in another.", "The remaining notes are on the crystal's structure and ground state.", "A real form can lie above another if it is made at high pressure or temperature. DFT can also misrank two forms, as r²SCAN puts rutile above anatase, and hcp Co above bcc.", "r²SCAN+U can choose the wrong magnetic order, or give one to a crystal that really has none.", "A U can give moments to a compound with one d electron that really has none, as it does the metal SrVO₃, and VO₂, whose ions really pair."], "caution": "Some of these results are doubtful; see the notes after them.", "structure": {"cell": {"a": 10.406, "b": 5.056, "c": 7.191, "beta": 112.79}, "sites": [["Ti", "4a", 0, 0, 0], ["Ti", "8f", 0.1324, 0.4899, 0.227], ["O", "4e", 0, 0.1877, 0.25], ["O", "8f", 0.0744, 0.3348, 0.942], ["O", "8f", 0.1849, 0.1469, 0.6538]], "relaxed_in": "r²SCAN+U (U = 1.4 eV on Ti)", "starting_structure": "a measured one from the Crystallography Open Database"}, "values": {"lines_allowed_by_symmetry": 21, "strongest_line_cm-1": null, "strongest_line_percent_of_area": null, "strongest_line_efficiency_1e-9_per_cm_per_sr": null, "total_efficiency_1e-9_per_cm_per_sr": null, "lines": [{"frequency_cm-1": 157, "symmetry": "Bg", "kinetic_energy_and_motion": "Ti 54%, O 46%"}, {"frequency_cm-1": 188, "symmetry": "Ag", "kinetic_energy_and_motion": "Ti 70%, O 30%"}, {"frequency_cm-1": 216, "symmetry": "Ag", "kinetic_energy_and_motion": "Ti 92%"}, {"frequency_cm-1": 230, "symmetry": "Bg", "kinetic_energy_and_motion": "O 57%, Ti 43%"}, {"frequency_cm-1": 282, "symmetry": "Ag", "kinetic_energy_and_motion": "O 88%"}, {"frequency_cm-1": 296, "symmetry": "Bg", "kinetic_energy_and_motion": "Ti 79%, O 21%"}, {"frequency_cm-1": 334, "symmetry": "Ag", "kinetic_energy_and_motion": "O 52%, Ti 48%"}, {"frequency_cm-1": 338, "symmetry": "Bg", "kinetic_energy_and_motion": "Ti 55%, O 45%"}, {"frequency_cm-1": 355, "symmetry": "Bg", "kinetic_energy_and_motion": "O 71%, Ti 29%"}, {"frequency_cm-1": 408, "symmetry": "Bg", "kinetic_energy_and_motion": "O 89%"}, {"frequency_cm-1": 413, "symmetry": "Ag", "kinetic_energy_and_motion": "O 78%, Ti 22%"}, {"frequency_cm-1": 418, "symmetry": "Ag", "kinetic_energy_and_motion": "O 67%, Ti 33%; stretches Ti–O"}, {"frequency_cm-1": 425, "symmetry": "Bg", "kinetic_energy_and_motion": "O 95%"}, {"frequency_cm-1": 462, "symmetry": "Bg", "kinetic_energy_and_motion": "O 95%"}, {"frequency_cm-1": 465, "symmetry": "Ag", "kinetic_energy_and_motion": "O 94%; stretches Ti–O"}, {"frequency_cm-1": 478, "symmetry": "Ag", "kinetic_energy_and_motion": "O 96%"}, {"frequency_cm-1": 514, "symmetry": "Bg", "kinetic_energy_and_motion": "O 97%; stretches Ti–O"}, {"frequency_cm-1": 534, "symmetry": "Bg", "kinetic_energy_and_motion": "O 90%; stretches Ti–O"}, {"frequency_cm-1": 560, "symmetry": "Ag", "kinetic_energy_and_motion": "O 94%; stretches Ti–O"}, {"frequency_cm-1": 624, "symmetry": "Ag", "kinetic_energy_and_motion": "O 93%; stretches Ti–O"}, {"frequency_cm-1": 707, "symmetry": "Bg", "kinetic_energy_and_motion": "O 93%; stretches Ti–O"}], "optical_modes_by_where_symmetry_allows_them": {"Raman": "10Ag + 11Bg", "infrared": "12Au + 12Bu"}}, "ground_state": {"method": "r²SCAN+U", "program": "dft", "energy_above_hull_meV_per_atom": 14, "magnetic_order": "ferromagnetic", "kind_of_order_is_decided_in_this_method": false}, "notes_on_the_results": {"notes": ["The lines' areas aren't calculated. The DFT code gives a magnet's only in a GGA, and in PBEsol without a U this one has no gap, or almost none.", "An imaginary frequency means that in r²SCAN+U the crystal would distort along that vibration. Moving the atoms along the vibration at 114i cm⁻¹ would lower the space group to Cc.", "An imaginary mode, Bu at 114i cm⁻¹, isn't Raman-active, and so isn't among the lines.", "Its harmonic spectrum, by frozen waves, has a mode of 108i cm⁻¹ at Γ, so the crystal may distort at 0 K, and all of this is for the undistorted structure. r²SCAN can invent an imaginary mode in a magnetic metal: in our test it gave a stable ferromagnet (hcp Co) a large one, in two programs.", "The remaining notes are on the crystal's structure and ground state.", "The crystal lies 14 meV per atom above another structure of this formula, one from our own calculations in space group Cmc2_1.", "The magnetic order is undecided, since the lowest states are too close to rank with confidence."]}, "run_times": {"this_property": ["r²SCAN+U finite-difference Γ-point phonons with their ground state (16 atoms, 480 k-points, spin-polarised): 73 min on 16 vCPUs (AMD EPYC).", "PBEsol single point (16 atoms, 60 k-points, spin-polarised): 11 s on 4 vCPUs (AMD EPYC).", "Together these used 19 vCPU-hours."]}}